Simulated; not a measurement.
{"material": "amorphous SiO₂/largely crystalline HfO₂ with an oxide layer of 75% Pa and 25% Eu", "family": "dipole layers between amorphous silica and largely crystalline hafnia", "design": {"dopant": "Pa", "codopant": "Eu", "share": 25}, "added_cations_1e14_per_cm2": {"Eu": 1.81, "Pa": 5.44}, "method": "Learned potentials made this structure. NEP89 quenched the two films, and PET-MAD relaxed them, and then, with every mass set to 25 u, melted the middle of the stack at 5000 K, held it at 3200 K for 4.5 ps, cooled it to 1400 K in 9 ps and then to 100 K, and relaxed it. r²SCAN in VASP at 420 eV (PAW, Γ point, dipole correction) then relaxed it for up to 12 steps, towards 0.12 eV/Å. Atoms tagged 0 stayed where the potentials put them, and those tagged 2 moved as one body. A threshold shift is the vacuum step of a blank, which is the same stack with a layer of HfO₂, less this stack's. The learned potential is poor for open 4f shells, so it melted Y in place of Eu, and only the DFT relaxation tells the two apart. There Eu is trivalent, with its 4f electrons held in the core, so their levels are left out of the gap. Our DFT code has no PAW file of Eu, Gd or Yb with 4f in the core, so VASP calculated these cells. The undoped ones are our DFT code's.", "check_against_measurements": "This method missed its check: for six elements, differences between mean shifts were 0.32 V off, where 0.25 was allowed and predicting no change gives 0.44. That supports a large change's direction, and not its size. The other quantities are unchecked. No measured shift was compared for Eu. No measured shift was compared for Pa.", "limits": "There is no silicon channel, gate metal or fixed charge, and the layer was put at the interface by hand. The potentials have no explicit long-range electrostatics. PET-MAD's energies favour large dipoles more than r²SCAN's do, so it probably exaggerates differences between layers. The slab's free faces can set its gap. The melt's height is fixed by an assumed volume for each oxide, which the added thickness mostly repeats.", "note": "This is one small glass. Its step scatters from glass to glass by 0.6 to 1.2 V, depending on the layer, so only the mean of many is a prediction. A state's shares are of its weight inside VASP's PAW spheres, and another division would give other shares.", "zero_of_the_shifts": "The blank only adds HfO₂ to HfO₂, which should shift nothing, yet its vacuum step lies 0.26 ± 0.05 V from that of the stack with no layer, for an unknown cause. So the zero of these shifts is unsure by about that much, and those from the blank were mostly more negative than the measured ones.", "threshold_shift_of_all_cells_V": {"mean": -0.34, "standard_error": 0.055, "cells": 128, "mean_from_the_stack_with_no_layer": -0.075}, "r2SCAN": {"vacuum_step_hafnia_less_silica_eV": -0.909, "slab_gap_eV": 2.884, "highest_filled_state_shares": {"Si": 0.0, "O": 0.88, "Hf": 0.08, "Pa": 0.03, "Eu": 0.01}, "lowest_empty_state_shares": {"Si": 0.0, "O": 0.01, "Hf": 0.0, "Pa": 0.98, "Eu": 0.0}, "threshold_shift_V": -0.692, "largest_force_left_eV_per_angstrom": 0.511, "dopants": {"Eu": {"effective_coordination_number": 6.33, "oxygen_bond_angstrom": 2.363, "share_of_its_oxygens_on_Si": 0.67, "share_of_its_oxygens_on_Hf": 0.25}, "Pa": {"effective_coordination_number": 5.49, "oxygen_bond_angstrom": 2.193, "share_of_its_oxygens_on_Si": 0.36, "share_of_its_oxygens_on_Hf": 0.43}}, "Si_O_Si_bridges": 41, "oxygens_on_one_Si": 14, "O_O_bonds": 0}, "structure_from_the_learned_potentials": {"cell_angstrom": [10.5, 10.5, 30.0], "elements": "Si Si Si Si O Si O O O O O O O O Si O Si O O O O Si Si O Si O Si Si O Si O Si O O Si O O Si Si O Si O O O Si O Si O O O O O O O O Si O O O Si O O O O O O Si O O O Si O O O O Hf Hf Hf O O Hf O Hf O Hf O O Hf O O Hf Hf O O Hf Hf O O Hf Hf O O O O Hf O O Hf O Hf O O Hf O O O O O O O Hf O O O O Hf Hf O O O O O Hf Hf O O O O O O O O Hf Hf Pa Pa O O O O O O Pa O O Eu O Pa Pa Pa O O O O O O O O Eu O", "tags": "10110101010010101001100110010000001010010001110011011111001011010101111012222222211112211112212111111122111221212121221211121121221112221212222211111111111111111111111111", "positions_angstrom": [[3.252, 6.551, 14.341], [0.029, 0.477, 6.439], [5.278, 10.25, 11.935], [1.395, 0.899, 10.043], [0.359, 4.674, 5.8], [5.671, 2.622, 12.212], [9.82, 3.483, 7.822], [4.906, 1.203, 12.493], [0.684, 6.24, 8.01], [6.882, 9.881, 12.22], [0.181, 1.954, 5.788], [3.672, 9.9, 8.092], [0.068, 7.225, 10.393], [10.15, 7.222, 5.811], [4.602, 3.933, 9.745], [7.643, 7.976, 5.889], [10.361, 5.991, 9.376], [6.54, 6.491, 7.687], [8.519, 3.264, 5.519], [5.011, 10.262, 10.335], [3.234, 6.83, 12.655], [5.299, 6.483, 8.699], [2.772, 0.63, 7.49], [10.306, 3.488, 12.503], [8.49, 9.859, 11.766], [7.267, 3.893, 7.742], [9.726, 9.904, 8.96], [10.031, 3.365, 10.914], [4.418, 3.445, 8.191], [9.18, 8.419, 6.316], [9.658, 9.838, 5.64], [4.358, 3.107, 6.62], [4.987, 6.878, 5.608], [2.139, 1.494, 8.718], [7.794, 4.366, 15.641], [1.559, 10.446, 6.648], [9.976, 0.451, 15.018], [0.732, 6.16, 6.38], [6.57, 6.749, 6.099], [5.278, 8.002, 9.221], [3.713, 6.039, 6.271], [9.44, 8.628, 7.935], [3.912, 6.239, 7.875], [5.54, 2.923, 10.618], [4.211, 9.175, 9.456], [4.609, 5.924, 14.914], [8.556, 4.02, 8.696], [9.779, 0.637, 7.884], [1.014, 2.615, 15.14], [0.274, 6.245, 12.865], [2.232, 6.563, 5.878], [0.282, 2.005, 10.481], [5.472, 5.339, 9.789], [9.205, 8.451, 12.271], [8.586, 3.324, 10.168], [0.045, 7.57, 12.0], [7.074, 5.351, 5.448], [8.817, 5.601, 9.019], [9.263, 0.528, 12.552], [9.993, 3.36, 6.211], [0.021, 7.273, 15.994], [2.158, 0.615, 11.412], [3.708, 4.437, 5.923], [0.678, 9.98, 9.652], [3.584, 1.677, 6.531], [0.366, 4.677, 10.288], [7.146, 3.866, 6.117], [3.187, 4.226, 10.401], [3.054, 8.448, 10.383], [8.605, 9.949, 10.13], [2.961, 8.355, 12.003], [5.812, 2.971, 5.887], [1.424, 2.475, 18.426], [0.658, 6.714, 24.499], [7.661, 6.713, 24.492], [4.161, 0.095, 23.021], [5.91, 2.759, 24.122], [7.66, 0.097, 23.023], [5.91, 4.23, 22.729], [9.413, 6.758, 22.536], [9.41, 2.759, 24.128], [7.715, 4.899, 17.163], [2.398, 6.824, 20.399], [2.496, 8.239, 18.828], [0.83, 9.527, 19.108], [5.912, 6.757, 22.536], [9.411, 4.23, 22.738], [8.794, 6.859, 17.062], [0.653, 0.305, 20.868], [4.236, 8.057, 20.705], [6.134, 7.239, 20.336], [7.661, 5.344, 23.018], [7.656, 3.907, 24.549], [0.038, 4.08, 17.024], [0.661, 5.346, 23.024], [7.598, 4.74, 19.134], [9.081, 3.312, 19.361], [5.779, 8.522, 18.676], [0.578, 4.325, 19.125], [2.279, 1.677, 20.385], [4.181, 0.31, 20.931], [6.386, 3.704, 15.287], [2.407, 1.51, 22.539], [2.409, 9.483, 22.738], [4.237, 4.414, 19.106], [3.975, 5.477, 20.908], [2.522, 0.254, 19.004], [0.658, 0.097, 23.024], [5.912, 1.507, 22.538], [4.111, 9.485, 19.319], [2.407, 6.761, 22.54], [6.23, 3.297, 19.406], [4.16, 5.345, 23.02], [0.664, 5.605, 20.872], [4.162, 6.712, 24.494], [1.354, 8.565, 12.387], [9.41, 9.481, 22.732], [4.161, 3.904, 24.547], [2.418, 2.884, 13.029], [5.911, 9.479, 22.732], [9.548, 1.704, 20.466], [9.604, 8.505, 18.53], [7.726, 5.668, 20.938], [0.66, 1.464, 24.499], [2.382, 5.307, 18.9], [9.341, 7.181, 20.34], [2.41, 2.759, 24.124], [3.93, 2.776, 20.239], [7.659, 9.155, 24.549], [0.657, 9.157, 24.55], [0.654, 8.124, 20.581], [7.716, 6.906, 18.824], [5.771, 1.63, 20.379], [2.409, 8.009, 24.126], [4.161, 9.154, 24.548], [0.661, 3.907, 24.552], [2.671, 7.849, 15.053], [7.661, 1.464, 24.498], [0.722, 2.935, 20.741], [4.16, 1.462, 24.493], [2.41, 4.231, 22.735], [9.41, 1.51, 22.542], [5.911, 8.007, 24.122], [9.409, 8.008, 24.122], [7.619, 9.768, 18.272], [1.022, 1.438, 13.171], [8.545, 5.707, 15.098], [4.007, 3.817, 17.038], [9.764, 5.845, 18.745], [7.824, 8.55, 16.582], [7.741, 8.472, 20.687], [2.295, 5.196, 14.409], [0.878, 9.048, 15.238], [5.685, 0.468, 18.774], [4.873, 3.782, 13.05], [0.094, 4.8, 14.842], [8.081, 0.86, 16.854], [4.252, 3.764, 15.062], [0.032, 1.869, 16.862], [7.685, 1.204, 14.619], [5.898, 0.934, 15.09], [2.043, 0.004, 14.337], [7.668, 0.849, 20.699], [7.142, 2.414, 12.836], [9.775, 0.613, 18.775], [8.841, 3.144, 15.268], [4.21, 9.2, 12.603], [5.675, 5.723, 19.004], [2.062, 4.786, 12.039], [0.964, 10.09, 17.027]]}, "structure_after_r2SCAN": {"cell_angstrom": [10.5, 10.5, 30.0], "elements": "Si Si Si Si O Si O O O O O O O O Si O Si O O O O Si Si O Si O Si Si O Si O Si O O Si O O Si Si O Si O O O Si O Si O O O O O O O O Si O O O Si O O O O O O Si O O O Si O O O O Hf Hf Hf O O Hf O Hf O Hf O O Hf O O Hf Hf O O Hf Hf O O Hf Hf O O O O Hf O O Hf O Hf O O Hf O O O O O O O Hf O O O O Hf Hf O O O O O Hf Hf O O O O O O O O Hf Hf Pa Pa O O O O O O Pa O O Eu O Pa Pa Pa O O O O O O O O Eu O", "tags": "10110101010010101001100110010000001010010001110011011111001011010101111012222222211112211112212111111122111221212121221211121121221112221212222211111111111111111111111111", "positions_angstrom": [[3.229, 6.665, 14.369], [0.029, 0.477, 6.439], [5.32, 10.304, 11.898], [1.398, 0.953, 10.076], [0.359, 4.674, 5.8], [5.572, 2.737, 12.155], [9.82, 3.483, 7.822], [4.976, 1.25, 12.481], [0.684, 6.24, 8.01], [6.92, 9.982, 12.216], [0.181, 1.954, 5.788], [3.672, 9.9, 8.092], [0.019, 7.315, 10.367], [10.15, 7.222, 5.811], [4.591, 3.936, 9.715], [7.643, 7.976, 5.889], [10.342, 6.05, 9.372], [6.54, 6.491, 7.687], [8.519, 3.264, 5.519], [5.046, 10.293, 10.305], [3.239, 6.935, 12.677], [5.299, 6.483, 8.699], [2.772, 0.63, 7.49], [10.302, 3.588, 12.491], [8.517, 9.96, 11.741], [7.267, 3.893, 7.742], [9.726, 9.904, 8.96], [10.043, 3.447, 10.896], [4.418, 3.445, 8.191], [9.18, 8.419, 6.316], [9.658, 9.838, 5.64], [4.358, 3.107, 6.62], [4.987, 6.878, 5.608], [2.139, 1.494, 8.718], [7.67, 4.678, 15.511], [1.559, 10.446, 6.648], [9.775, 0.716, 14.955], [0.732, 6.16, 6.38], [6.57, 6.749, 6.099], [5.274, 8.003, 9.224], [3.713, 6.039, 6.271], [9.44, 8.628, 7.935], [3.912, 6.239, 7.875], [5.549, 2.919, 10.554], [4.228, 9.194, 9.448], [4.569, 6.009, 14.931], [8.556, 4.02, 8.696], [9.779, 0.637, 7.884], [0.863, 2.739, 15.166], [0.258, 6.361, 12.849], [2.232, 6.563, 5.878], [0.336, 2.125, 10.464], [5.442, 5.346, 9.801], [9.226, 8.568, 12.307], [8.589, 3.349, 10.179], [0.048, 7.675, 11.97], [7.074, 5.351, 5.448], [8.817, 5.601, 9.019], [9.369, 0.666, 12.366], [9.993, 3.36, 6.211], [-0.133, 7.45, 16.01], [2.11, 0.713, 11.484], [3.708, 4.437, 5.923], [0.657, 10.035, 9.694], [3.584, 1.677, 6.531], [0.367, 4.764, 10.294], [7.146, 3.866, 6.117], [3.156, 4.144, 10.342], [3.064, 8.514, 10.394], [8.573, 9.945, 10.098], [2.968, 8.449, 12.014], [5.812, 2.971, 5.887], [0.965, 2.553, 18.398], [0.346, 7.0, 24.35], [7.349, 7.0, 24.343], [3.849, 0.381, 22.872], [5.598, 3.046, 23.973], [7.348, 0.383, 22.874], [5.598, 4.516, 22.58], [9.101, 7.044, 22.387], [9.098, 3.045, 23.979], [7.447, 5.188, 17.02], [2.097, 7.057, 20.275], [2.186, 8.449, 18.725], [0.535, 9.742, 19.018], [5.6, 7.044, 22.387], [9.099, 4.516, 22.589], [8.556, 7.112, 16.979], [0.335, 0.556, 20.714], [3.906, 8.312, 20.598], [5.75, 7.388, 20.208], [7.349, 5.631, 22.87], [7.344, 4.193, 24.4], [-0.17, 4.271, 16.982], [0.349, 5.633, 22.875], [7.311, 4.977, 18.989], [8.757, 3.517, 19.227], [5.444, 8.69, 18.592], [0.263, 4.514, 19.025], [1.962, 1.909, 20.264], [3.868, 0.573, 20.799], [6.338, 3.953, 15.038], [2.095, 1.796, 22.39], [2.097, 9.769, 22.589], [3.959, 4.631, 18.963], [3.76, 5.782, 20.758], [2.225, 0.452, 18.909], [0.346, 0.383, 22.876], [5.6, 1.793, 22.39], [3.81, 9.72, 19.216], [2.095, 7.047, 22.392], [5.95, 3.543, 19.326], [3.848, 5.632, 22.871], [0.33, 5.87, 20.733], [3.85, 6.998, 24.345], [1.356, 8.656, 12.36], [9.097, 9.768, 22.584], [3.849, 4.191, 24.398], [2.349, 2.915, 13.179], [5.599, 9.765, 22.583], [9.242, 1.923, 20.317], [9.367, 8.627, 18.469], [7.405, 5.923, 20.79], [0.348, 1.75, 24.35], [2.08, 5.478, 18.838], [9.087, 7.362, 20.228], [2.098, 3.045, 23.976], [3.612, 2.996, 20.055], [7.347, 9.442, 24.4], [0.345, 9.443, 24.401], [0.372, 8.361, 20.495], [7.426, 7.17, 18.696], [5.46, 1.875, 20.261], [2.097, 8.295, 23.977], [3.849, 9.44, 24.399], [0.348, 4.193, 24.403], [2.529, 7.944, 15.028], [7.348, 1.75, 24.349], [0.403, 3.178, 20.662], [3.848, 1.749, 24.344], [2.098, 4.518, 22.586], [9.098, 1.796, 22.393], [5.599, 8.294, 23.973], [9.097, 8.294, 23.973], [7.33, 9.812, 18.44], [0.826, 1.566, 13.183], [8.435, 6.003, 15.0], [3.862, 3.962, 17.011], [9.424, 6.012, 18.665], [7.601, 8.819, 16.602], [7.411, 8.763, 20.457], [2.278, 5.307, 14.422], [0.718, 9.144, 15.202], [5.438, 0.628, 18.725], [4.704, 3.896, 12.897], [0.046, 4.998, 14.825], [7.628, 1.25, 16.642], [4.142, 3.781, 15.01], [-0.295, 1.99, 16.74], [7.163, 1.681, 14.749], [5.158, 1.81, 15.131], [1.842, 0.063, 14.346], [7.358, 1.088, 20.595], [7.054, 2.604, 12.836], [9.315, 0.711, 18.663], [8.685, 3.397, 15.208], [4.244, 9.281, 12.595], [5.404, 5.937, 18.833], [2.14, 4.819, 12.051], [0.648, 10.274, 16.954]]}, "run_times": ["melt and quench of 2 cells with the learned potential PET-MAD, 64 runs (170 atoms): 2,748 to 5,863 s each on 4 vCPUs (AMD EPYC, Intel Xeon).", "r²SCAN relaxation in VASP, 128 runs (170 atoms): 1,240 to 6,112 s each on 16 vCPUs (AMD EPYC, Intel Xeon).", "HSE06 single point in VASP, 4 runs (170 atoms): 1,778 to 3,280 s each on 16 vCPUs (AMD EPYC)."]}